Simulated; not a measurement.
{"formula": "Zn2MoO4(TeO3)", "space_group": "P2_1", "property": "effective masses", "method": {"name": "r²SCAN without spin–orbit coupling or phonons, as the bare bands' conductivity masses, averaged over each edge's carriers at 300 K", "program": "The DFT code and BoltzTraP2 26.3.1"}, "notes": ["A carrier's mass is the harmonic mean over directions.", "The distance to the next band is the least at one k-point, among the states within 0.1 eV of the edge.", "A density-of-states mass gives the effective density of states at 300 K, and can lie under the conductivity mass where a band isn't parabolic.", "Coordinates of k are in the reciprocal axes of the conventional cell.", "The remaining notes are on the crystal's structure and ground state.", "In a wide-gap oxide of Ti, V, Nb, Ta, Mo or W, the gap in r²SCAN is typically 0 to 15% below the measured edge of absorption, by our tests."], "caution": "Some of these results are doubtful; see the notes after them.", "values": {"electron_mass_mₑ": 3.3, "electron_masses_by_direction_mₑ": {"normal to the bc plane": 2.4, "along c": 4.1, "along b": 4.2}, "electron_density_of_states_mass_mₑ": 2.6, "effective_density_of_conduction_states_at_300_K_per_cm3": 1.1e+20, "conduction_bottom_at": "Γ", "distance_to_the_next_conduction_band_eV": 0.03, "hole_mass_mₑ": 7.4, "hole_masses_by_direction_mₑ": {"at 12° from the normal to the ab plane": 6.2, "along b": 6.5, "at 12° from a": 11}, "hole_density_of_states_mass_mₑ": 10, "effective_density_of_valence_states_at_300_K_per_cm3": 8e+20, "valence_top_at": "near k = (0, 0.33, 0)", "distance_to_the_next_valence_band_eV": 0.0}, "structure": {"cell": {"a": 5.163, "b": 8.43, "c": 7.267, "beta": 99.53}, "sites": [["Zn", "2a", 0.0233, 0, 0.2616], ["Zn", "2a", 0.4476, 0.176, 0.9859], ["Mo", "2a", 0.4227, 0.67, 0.4832], ["Te", "2a", 0.0141, 0.8886, 0.8574], ["O", "2a", 0.1882, 0.346, 0.954], ["O", "2a", 0.2057, 0.6972, 0.8689], ["O", "2a", 0.2212, 0.5204, 0.5522], ["O", "2a", 0.2454, 0.8484, 0.4473], ["O", "2a", 0.2522, 0.9891, 0.0487], ["O", "2a", 0.2872, 0.1935, 0.3453], ["O", "2a", 0.4966, 0.1096, 0.7337]], "relaxed_in": "r²SCAN", "starting_structure": "a measured one from the Crystallography Open Database"}, "ground_state": {"method": "r²SCAN", "program": "dft", "energy_above_hull_meV_per_atom": 0, "magnetic_order": "none"}, "notes_on_the_results": {"notes": ["HSE06 puts the valence top at Γ, so the holes' masses may differ from these."], "on_the_method": {"known_error": "We have no test on bands as narrow as its electrons' and holes', whose masses depend strongly on the functional, and whose real carriers often hop as small polarons."}}, "run_times": {"this_property": ["r²SCAN single point with band energies, 5 runs (22 atoms, 36 k-points): from 17 s (bands at 58 k-points) to 48 s (bands at 320 k-points) on 16 vCPUs (AMD EPYC), summing to 2.9 min.", "r²SCAN single point with band energies (22 atoms, 36 k-points, bands at 1 k-point): 21 s on 4 vCPUs (AMD EPYC).", "BoltzTraP2, band interpolation and Boltzmann transport (22 atoms, 11 bands, 476 irreducible k-points): 6 s on 4 vCPUs (Intel Xeon).", "Together these used 48 vCPU-minutes."]}}